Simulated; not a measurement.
{"formula": "ScRh2Si", "space_group": "I4/mmm", "property": "orbital make-up of the electronic states", "method": {"name": "r²SCAN, with Löwdin's projections of the states", "program": "our DFT code", "known_error": "In our tests on 61 crystals, our DFT code and VASP agreed within 0.05 eV on a centre and 1 point on a share nine times in ten, but another choice of orbitals often changes a share by 10 to 60% of itself, and typically moves a centre by 0.1 eV, or by 0.3 for an early metal's d and 0.7 for a metal's p."}, "notes": ["Our DFT code projects the states on free atoms' orbitals, made orthogonal by Löwdin's method, and our own script averages over energy, so counts and shares are approximate.", "A shell's centre is the mean energy of the middle 80% of its filled states, over all its element's atoms, and its marks are the means around their 10% and 90% points. Its count includes its share of the bonds, so a formally empty shell has one too.", "Energies are from the Fermi level, and states are counted down to −12 eV, or −17 for Sc 3d and Si 3p. A shell may have gaps between its marks, so its centre is a mean and needn't be a level. Weight in a distant band can pull a mark far out, and the centre too.", "Densities of states are of both spins, and are converged to about 5%, except beside narrow peaks and in dips. Those at the Fermi level are averaged over about 0.1 eV, so beside a steep edge they take in its tail.", "The rest of the states lies in shells that aren't named, such as most elements' outer s, or in no orbital, as between the atoms. Most metals' empty p shells aren't projected on, so their neighbours' counts and shares take in part of that weight.", "The d shell of Sc is wide enough to take in part of the neighbours' states, so its weight in the filled states and at the Fermi level can be too high."], "caution": "The crystal's structure or ground state is in some doubt; see the notes after the results.", "values": {"filled_shells": {"Sc 3d": {"electrons_per_atom": 1.9, "centre_eV": -3.24, "lower_mark_eV": -6.6, "upper_mark_eV": -0.9}, "Rh 4d": {"electrons_per_atom": 8.4, "centre_eV": -3.26, "lower_mark_eV": -5.3, "upper_mark_eV": -1.6}, "Si 3p": {"electrons_per_atom": 2.9, "centre_eV": -4.47, "lower_mark_eV": -6.1, "upper_mark_eV": -1.2}}, "states_at_the_fermi_level_per_eV_per_atom": 0.27, "mean_states_per_eV_per_atom_in_ranges_from_the_fermi_level": {"−1.5 to 0 eV": 0.35, "−0.3 to 0 eV": 0.25, "0 to 0.3 eV": 0.31, "0 to 1.5 eV": 0.51}, "shares_at_the_fermi_level_percent": {"Rh 4d": 50, "Si 3p": 20, "Sc 3d": 20, "the rest": 10}, "states_at_the_fermi_level_per_eV_per_atom_of_its_element": {"Sc 3d": 0.21, "Rh 4d": 0.27, "Si 3p": 0.22}}, "structure": {"cell": {"a": 4.148, "c": 6.659}, "sites": [["Sc", "2a", 0, 0, 0], ["Rh", "4d", 0, 0.5, 0.25], ["Si", "2b", 0, 0, 0.5]], "relaxed_in": "r²SCAN", "starting_structure": "a calculated one from the Alexandria database"}, "ground_state": {"method": "r²SCAN", "program": "our DFT code", "energy_above_hull_meV_per_atom": 69, "magnetic_order": "none"}, "notes_on_the_results": {"notes": ["Within 1.5 eV of the Fermi level the density of states, per eV and atom and averaged over about 0.1 eV, is highest (1.01) at +0.75 eV. It stays above half of that from +0.43 to +1.03 eV. Within 1.5 eV of the Fermi level it is lowest (0.24) at −0.20 eV.", "The remaining notes are on the crystal's structure and ground state.", "Another structure of this formula, one from OQMD in space group Cmcm, lies 27 meV per atom below the crystal."]}, "run_times": {"this_property": ["Our DFT code, r²SCAN single point with density of states (4 atoms, 11×11×11 k-mesh, 20×20×20 k-mesh for the density of states): 48 s on 4 vCPUs (Intel Xeon)."]}}